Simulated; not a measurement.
{"formula": "C10H10N2NaO4ReS2", "space_group": "P-1", "property": "spin–orbit splittings at the band edges", "method": {"name": "r²SCAN with spin–orbit coupling", "program": "dft", "known_error": "In our tests on 11 semiconductors with no atom heavier than tellurium, r²SCAN's split-off energies were typically 5% under the measured ones (in Carrier and Wei, arXiv:cond-mat/0403409), while its gaps are usually too narrow, and its spin splittings have had only one test against measurement (Sakano et al., arXiv:1205.3005)."}, "notes": ["The bands, and so the gap, were made self-consistent with spin–orbit coupling, with no atom moved.", "The crystal has an inversion, which with time reversal keeps every level twofold, so no band's spins are split.", "Coordinates of k are in the reciprocal axes of the conventional cell.", "The remaining notes are on the crystal's structure and ground state.", "The gap in r²SCAN+rVV10 is typically 20 to 30% too narrow, by our tests."], "values": {"r²SCAN_gap_without_the_coupling_eV": 2.78, "r²SCAN_gap_with_the_coupling_eV": 2.69, "valence_top_at": "zone-boundary point k = (−0.5, 0.5, 0.5)", "conduction_bottom_at": "zone-boundary point k = (0.5, −0.5, 0)", "valence_spin_splitting_meV": 0, "valence_spin_splitting_coefficient_α_eV_Å": 0, "conduction_spin_splitting_meV": 0, "conduction_spin_splitting_coefficient_α_eV_Å": 0}, "structure": {"cell": {"a": 7.744, "b": 9.518, "c": 9.922, "alpha": 103.38, "beta": 110.99, "gamma": 99.8}, "sites": [["Na", "2i", 0.2084, 0.1332, 0.1387], ["Re", "2i", 0.395, 0.7986, 0.1696], ["C", "2i", 0.0785, 0.3181, 0.6597], ["C", "2i", 0.1186, 0.3639, 0.8141], ["C", "2i", 0.1531, 0.4126, 0.5942], ["C", "2i", 0.2344, 0.5091, 0.9062], ["C", "2i", 0.2529, 0.4874, 0.152], ["C", "2i", 0.2701, 0.5567, 0.6849], ["C", "2i", 0.2747, 0.0579, 0.4943], ["C", "2i", 0.3084, 0.6042, 0.8387], ["C", "2i", 0.34, 0.5729, 0.32], ["C", "2i", 0.4084, 0.2014, 0.5101], ["O", "2i", 0.1003, 0.965, 0.8827], ["O", "2i", 0.1654, 0.3536, 0.1052], ["O", "2i", 0.2184, 0.8855, 0.1577], ["O", "2i", 0.3912, 0.245, 0.3992], ["N", "2i", 0.2838, 0.5727, 0.0638], ["N", "2i", 0.4551, 0.722, 0.3473], ["H", "2i", -0.0145, 0.2062, 0.5894], ["H", "2i", 0.0588, 0.2886, 0.8623], ["H", "2i", 0.1842, 0.8993, 0.8962], ["H", "2i", 0.1269, 0.0103, 0.8115], ["H", "2i", 0.1194, 0.3755, 0.4735], ["H", "2i", 0.127, 0.0638, 0.44], ["H", "2i", 0.2223, 0.577, 0.3563], ["H", "2i", 0.2911, 0.9637, 0.4178], ["H", "2i", 0.3311, 0.6333, 0.6375], ["H", "2i", 0.426, 0.5089, 0.3805], ["S", "2i", 0.3175, 0.0267, 0.6764], ["S", "2i", 0.4555, 0.7864, 0.9579]], "relaxed_in": "r²SCAN+rVV10", "starting_structure": "a measured one from the Crystallography Open Database"}, "ground_state": {"method": "r²SCAN+rVV10", "program": "dft", "energy_above_hull_meV_per_atom": 172, "magnetic_order": "none"}, "notes_on_the_results": {"notes": ["Without the coupling, the conduction edge at the zone-boundary point k = (0.5, −0.5, 0) has three levels within 163 meV. With it, the second pair of levels there lies 56 meV higher than the first, and the third 331 meV higher. The closest fit to one threefold level has a split-off energy of 278 meV, with the reverse of the coupling's sign in p orbitals. That doesn't count as a value, since without the coupling another level lies only 24 meV beyond them, and may be among those pairs.", "Without the coupling, the valence edge isn't a threefold level that lies clear of the other bands, so it gets no split-off energy."]}, "run_times": {"this_property": ["r²SCAN single point, 2 runs (60 atoms): 13 s (18 k-points) and 24 s (72 k-points) on 16 vCPUs (AMD EPYC).", "r²SCAN single point with band energies, 2 runs (60 atoms, 18 k-points): 29 s (bands at 78 k-points) and 33 s (bands at 97 k-points) on 16 vCPUs (AMD EPYC).", "r²SCAN+SOC single point with band energies (60 atoms, 18 k-points, with a search for the band edges over many further k-points): 39 s on 16 vCPUs (AMD EPYC).", "Together these used 37 vCPU-minutes."]}}